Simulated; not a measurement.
{"formula": "Na6CaCl8", "space_group": "Fm-3m", "property": "Bader charges", "method": {"name": "r²SCAN, with Bader's analysis of the density", "program": "our DFT code", "known_error": "In our tests on over 100 crystals, our DFT code's and VASP's mean charges of an element differed by 0.01 e in the median, and by about 0.3 e at most, in perchlorates, where our DFT code's match a calculation with all the electrons."}, "notes": ["A Bader charge is not an oxidation state: in a salt it's usually smaller, and in an alloy it also counts how the atoms share the space.", "Our own script averages the atoms' charges, and gives any maximum of the density on a bond between two like atoms of a non-metal or metalloid to those atoms.", "The remaining notes are on the crystal's structure and ground state.", "The gap of a halide in r²SCAN is typically 25 to 35% too narrow, by our tests."], "values": {"mean_charges_e": {"Na": 0.89, "Ca": 1.58, "Cl": -0.86}, "mean_basin_volumes_Å3": {"Na": 9.3, "Ca": 12.7, "Cl": 35.8}}, "structure": {"cell": {"a": 11.278}, "sites": [["Na", "24d", 0, 0.25, 0.25], ["Ca", "4a", 0, 0, 0], ["Cl", "8c", 0.25, 0.25, 0.25], ["Cl", "24e", 0.2408, 0, 0]], "relaxed_in": "r²SCAN", "starting_structure": "a calculated one from the Alexandria database"}, "ground_state": {"method": "r²SCAN", "program": "our DFT code", "energy_above_hull_meV_per_atom": 5, "magnetic_order": "none"}, "run_times": {"this_property": ["Our DFT code, r²SCAN single point with Bader charges (15 atoms, 5×5×5 k-mesh): 14 s on 4 vCPUs (Intel Xeon)."]}}